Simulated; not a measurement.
{"formula": "Al6Ge5", "space_group": "R-3c", "property": "Bader charges", "method": {"name": "r²SCAN, with Bader's analysis of the density", "program": "our DFT code", "known_error": "In our tests on over 100 crystals, our DFT code's and VASP's mean charges of an element differed by 0.01 e in the median, and by about 0.3 e at most, in perchlorates, where our DFT code's match a calculation with all the electrons."}, "notes": ["Sites are numbered by element in the order of the structure's list, and are given only where an element's atoms differ by 0.05 e or more.", "A Bader charge is not an oxidation state: in a salt it's usually smaller, and in an alloy it also counts how the atoms share the space.", "Our own script averages the atoms' charges, and gives any maximum of the density on a bond between two like atoms of a non-metal or metalloid to those atoms."], "values": {"mean_charges_e": {"Al": 1.68, "Ge": -2.01}, "charges_of_unlike_sites_e": {"Ge1": -1.45, "Ge2": -2.38}, "mean_basin_volumes_Å3": {"Al": 9.7, "Ge": 32.6}}, "structure": {"cell": {"a": 11.455, "c": 11.666}, "sites": [["Al", "36f", 0.0763, 0.2389, 0.4091], ["Ge", "12c", 0, 0, 0.1436], ["Ge", "18e", 0.35, 0, 0.25]], "relaxed_in": "r²SCAN", "starting_structure": "a calculated one from the Materials Project"}, "ground_state": {"method": "r²SCAN", "program": "our DFT code", "energy_above_hull_meV_per_atom": 47, "magnetic_order": "none"}, "notes_on_the_results": {"notes": ["The remaining notes are on the crystal's structure and ground state.", "At its size, the gap in r²SCAN is typically 20 to 40% too narrow, by our tests, and can be under half the real one."]}, "run_times": {"this_property": ["Our DFT code, r²SCAN single point with Bader charges (22 atoms, 100 k-points): 45 s on 4 vCPUs (Intel Xeon)."]}}